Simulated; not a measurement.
{"formula": "Rb3TlCe2Se6", "space_group": "C2/m", "property": "spin–orbit splittings at the band edges", "method": {"name": "r²SCAN with spin–orbit coupling", "program": "dft", "known_error": "In our tests on 11 semiconductors with no atom heavier than tellurium, r²SCAN's split-off energies were typically 5% under the measured ones (in Carrier and Wei, arXiv:cond-mat/0403409), while its gaps are usually too narrow, and its spin splittings have had only one test against measurement (Sakano et al., arXiv:1205.3005)."}, "notes": ["The bands, and so the gap, were made self-consistent with spin–orbit coupling, with no atom moved.", "The crystal has an inversion, which with time reversal keeps every level twofold, so no band's spins are split.", "Coordinates of k are in the reciprocal axes of the conventional cell.", "The remaining notes are on the crystal's structure and ground state.", "r²SCAN leaves the 4f electron of trivalent Ce at the Fermi level, which can make an insulator a metal. A partly filled 4f shell has several states in r²SCAN, and a calculation can end in one that is up to 0.1 eV per atom above the lowest.", "Without spin–orbit coupling, a narrow gap in r²SCAN+rVV10 of a compound of Sb, Te, Hg or Tl can be too wide as well as too narrow."], "caution": "The crystal's structure or ground state is in some doubt; see the notes after the results.", "structure": {"cell": {"a": 7.648, "b": 13.169, "c": 8.158, "beta": 107.95}, "sites": [["Rb", "2a", 0, 0, 0], ["Rb", "4g", 0, 0.3482, 0], ["Tl", "2d", 0, 0.5, 0.5], ["Ce", "4h", 0, 0.1683, 0.5], ["Se", "4i", 0.1985, 0, 0.6962], ["Se", "8j", 0.2465, 0.1847, 0.2959]], "relaxed_in": "r²SCAN+rVV10", "starting_structure": "a calculated one from the Alexandria database"}, "values": {"r²SCAN_gap_without_the_coupling_eV": 0.57, "r²SCAN_gap_with_the_coupling_eV": 0.5, "valence_top_at": "zone-boundary point k = (0, 0, 0.5)", "conduction_bottom_at": "zone-boundary point k = (0, 0, 0.5)", "valence_spin_splitting_meV": 0, "valence_spin_splitting_coefficient_α_eV_Å": 0, "conduction_spin_splitting_meV": 0, "conduction_spin_splitting_coefficient_α_eV_Å": 0}, "ground_state": {"method": "r²SCAN+rVV10", "program": "dft", "energy_above_hull_meV_per_atom": 27, "magnetic_order": "none"}, "notes_on_the_results": {"notes": ["Without the coupling, neither edge is a threefold level that lies clear of the other bands, so no split-off energy is given.", "The remaining notes are on the crystal's structure and ground state.", "Its Ce comes out tetravalent, with no moment, which is doubtful in a compound without N, O, F or Cl: in our tests Ce was trivalent in all 30 such compounds that had a gap and a measured structure, though most of their formulas ask for that. So the real crystal, if it exists, may have moments on Ce, and then a narrower gap or none, whatever the method's usual error."]}, "run_times": {"this_property": ["r²SCAN single point, 2 runs (12 atoms): 11 s (3×3×3 k-mesh) and 35 s (96 k-points) on 4 vCPUs (Intel Xeon).", "r²SCAN single point with band energies (12 atoms, 63 k-points, bands at 95 k-points): 13 s on 16 vCPUs (AMD EPYC).", "r²SCAN single point with band energies (12 atoms, 63 k-points, bands at 5 k-points): 30 s on 4 vCPUs (Intel Xeon).", "r²SCAN+SOC single point with band energies (12 atoms, 36 k-points, with a search for the band edges over many further k-points): 15 s on 16 vCPUs (AMD EPYC).", "Together these used 13 vCPU-minutes."]}}